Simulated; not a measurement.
{"formula": "Zr4AgN2", "space_group": "Cmcm", "property": "plasma frequency and Fermi velocity", "method": {"name": "r²SCAN", "program": "The DFT code and BoltzTraP2 26.3.1", "known_error": "In our tests on 28 metals, its plasma frequencies missed the measured ones by 13% in the median and were mostly too high, most of all in the magnets Fe and FeSn, at 1.7 and 2.6 times the measured."}, "notes": ["BoltzTraP2 interpolated the bands from 420 irreducible k-points. The sums over the Fermi surface are at 300 K, without spin–orbit coupling. The plasma frequency is Drude's, unscreened. All electrons are taken to have one mean free path λ, which isn't calculated. Correlations that make electrons heavier are left out."], "values": {"plasma_frequency_eV": 2.9, "rms_fermi_velocity_1e5_m_per_s": 3.91, "resistivity_times_mean_free_path_1e-16_ohm_m2": 23.5, "lowest_plasma_frequency_eV": 2.41, "highest_plasma_frequency_eV": 3.5, "resistivity_times_mean_free_path_along_best_axis_1e-16_ohm_m2": 16.8, "resistivity_times_mean_free_path_along_worst_axis_1e-16_ohm_m2": 33.3}, "structure": {"cell": {"a": 3.346, "b": 11.317, "c": 11.877}, "sites": [["Zr", "4a", 0, 0, 0], ["Zr", "4c", 0, 0.4194, 0.25], ["Zr", "8f", 0, 0.2578, 0.603], ["Ag", "4c", 0, 0.115, 0.25], ["N", "8f", 0, 0.3678, 0.0613]], "relaxed_in": "r²SCAN", "starting_structure": "a calculated one from the Alexandria database"}, "ground_state": {"method": "r²SCAN", "program": "dft", "energy_above_hull_meV_per_atom": 32, "magnetic_order": "none"}, "notes_on_the_results": {"notes": ["The plasma frequency is 3.50 eV along a, 2.68 along b and 2.41 along c, with a root mean square of 2.90. On their own k-mesh, these sums have 0.34 states per eV and atom at the Fermi level.", "The resistivity times λ is 16.8 × 10⁻¹⁶ Ω m² along a, 26.3 along b and 33.3 along c, with a harmonic mean of 23.5."]}, "run_times": {"this_property": ["r²SCAN single point with band energies, 5 runs (14 atoms, 192 k-points): from 13 s (bands at 68 k-points) to 95 s (bands at 190 k-points) on 16 vCPUs (AMD EPYC), summing to 3.0 min.", "BoltzTraP2, band interpolation and Boltzmann transport, 3 runs (14 atoms, 8 bands): from 3 s (68 irreducible k-points) to 3 s (420 irreducible k-points) on 4 vCPUs (Intel Xeon), summing to 9 s.", "Together these used 49 vCPU-minutes."]}}